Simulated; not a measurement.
{"molecule": "Ge(allyl)Me3", "what": "How (allyl)trimethylgermane ionises, takes up an electron and breaks into ions, in the gas", "formula": "C6H14Ge", "ligands": {"allyl": "allyl", "Me": "methyl"}, "about": "Each species is calculated as one molecule in vacuum, in its lowest form found. Molecules are chosen to fill series, and some have never been made.", "series": ["The ions of M(allyl)Me3, in the gas", "The ions of GeMe3X, in the gas", "Ions by the loss of allyl from M(allyl)Me3, in the gas", "Ions by the loss of X from GeMe3X, in the gas", "Ions by the loss of Me from M(allyl)Me3, in the gas", "Ions by the loss of Me from GeMe3X, in the gas"], "method": {"program": "PySCF 2.15.1, with density fitting. Our own code converges most of its orbitals, by direct minimisation, moves the atoms, and does some of its sums in a faster order.", "structures": "Relaxed in ωB97X-D3(BJ) and def2-TZVP (def2-SVP on C and H past 12 atoms), with core potentials beyond Kr, and with diffuse s and p functions for an anion. Differences of its forces gave the harmonic vibrations. Hirshfeld's charges and spins rest on spherical, spin-restricted Hartree–Fock atoms in their ground configurations, with fractional fillings.", "search": "A neutral's shapes, conformers and spins were searched with the learned potential OrbMol-v2, and then with DFT. Each ion was relaxed in its likely spins, first in def2-SVP, from the neutral's structure, from forms that the potential proposed and, with up to 8 atoms, from stretched and bent ones. It's the lowest form that any start reached, even if its bonds changed. Other isomers weren't searched for, and may lie lower.", "energies": "Differences of single points on those structures, with all electrons and scalar relativity (X2C), in x2c-TZVPPall with diffuse s, p and d functions (on H, x2c-TZVPall with a diffuse s). Each electronic state is the lowest found in ωB97X-D3(BJ), and the other methods start from it. Open shells are unrestricted, and so is a singlet where that was found to lower it. The main method is ωB97M-V, whose VV10 term is added after convergence, and B2GP-PLYP is a double hybrid. Each species has the spin that is lowest in ωB97M-V, unless all three other functionals put another lower. PBE0, and r²SCAN more so, tend to spread a hole or an extra electron too widely, which makes such ions too stable. An anion counts only if it holds its electron, in ωB97M-V and at its own structure, since the energy of one that doesn't depends on the basis.", "CCSD(T)": "On BHandHLYP's determinant of the same state, in x2c-QZVPPall with diffuse s to f functions (on H, x2c-TZVPPall with diffuse s and p). The empty orbitals are cut to the natural ones with fillings over about 10⁻⁴, and MP2 adds the rest. The valence is correlated, with the outer core of groups 1 to 12 and the filled d shell of groups 13 and 14. It isn't extrapolated to a complete basis.", "shared_terms": "Every method's value includes the same spin–orbit shift, from two-component X2C with Boettger's screening, in a split-valence basis, with 30% exact and 70% non-collinear Slater exchange, whose spin part is scaled where a transition metal's spin would otherwise change. In tests that scaling itself lowered a state by up to 0.14 eV (2% of an ionisation energy), and which states had it isn't recorded. The shift can also miss much of a degenerate level's lowering, which matters most in small radicals of heavy metals. Adiabatic values and thresholds are for 0 K, with the same unscaled zero-point energies. Vertical ones have none. An affinity is positive where the anion lies below the neutral.", "neutrals_whose_search_was_refined_in_PBE0-D3(BJ)_in_dft": ["Ge(allyl)Me3", "GeMe3", "allyl", "CH3"]}, "checks_against_measurements": ["On 58 measured vertical ionisation energies of main-group molecules (all closed-shell, and mostly halides, hydrides and organics), ωB97M-V is off by a mean of 0.14 eV (1.3%), which passes the limit of 3% that was set beforehand, as do its trends. It had no case like this one, so this counts as unchecked.", "On 34 measured adiabatic ionisation energies of main-group molecules (mostly small hydrides, halides and alkyls, and none of Ga, In, Sn or Zn), ωB97M-V is off by a mean of 0.16 eV (1.6%), which passes the limit of 3% that was set beforehand, as do its trends. It had no case like this one, so this counts as unchecked.", "On 16 measured thresholds of dissociative ionisation (of halomethanes, three hydrides and three carbonyls), ωB97M-V is off by a mean of 0.25 eV (2.1%), which passes the limit of 3% that was set beforehand, as do its trends. It had no case like this one, so this counts as unchecked.", "Vertical affinities and the other thresholds have no check of their own."], "check_of_the_search": "120 of these molecules, of up to 25 atoms, were drawn at random and calculated again from other starts, with twice the search. Of 63 main-group ones, 59 kept their ionisation energies and adiabatic affinity within 0.05 eV (about 0.5% of an ionisation energy), and in 1 a value changed by over 0.2 eV or only one search found the ion. Of 57 with a transition metal, 54 kept their ionisation energies and adiabatic affinity within 0.05 eV (about 0.5% of an ionisation energy), and in none a value changed by over 0.2 eV or only one search found the ion.", "check_in_a_second_code": "Psi4 1.11 repeated ωB97M-V's single points for 56 small molecules drawn at random, from its own first guess and with no search for the electronic state. Of 99 adiabatic ionisation energies and affinities, 88 agree within 0.02 eV (about 0.2% of an ionisation energy, or 1% of an affinity), and 9 differ by over 0.1 eV. In 8 of those Psi4's total energies are the higher, as they would be if it stopped in a higher state. The median difference is 0.3 meV. ", "ionisation": {"vertical_ionisation_energy": {"eV": {"ωB97M-V": 8.72, "PBE0-D3(BJ)": 8.54, "r²SCAN-D4": 8.42, "B2GP-PLYP-D3(BJ)": 8.72, "CCSD(T)": 8.91}, "agreement": "They agree on its sign, and span 0.49 eV (6% of ωB97M-V's).", "of_which_eV": {"spin–orbit": 0.0}}, "adiabatic_ionisation_energy": {"eV": {"ωB97M-V": 7.95, "PBE0-D3(BJ)": 7.8, "r²SCAN-D4": 7.7, "B2GP-PLYP-D3(BJ)": 7.95, "CCSD(T)": 8.13}, "agreement": "They agree on its sign, and span 0.43 eV (5% of ωB97M-V's).", "of_which_eV": {"zero-point": -0.02, "spin–orbit": 0.0}}, "the_ion's_relaxation_from_the_neutral's_structure_in_ωB97M-V_eV": -0.76, "the_orbital_that_is_emptied_in_ωB97M-V": {"percent_on": {"C 2p": 84, "Ge 4p": 8, "H 1s": 4}, "rms_radius_Å": 2.0, "without_that_electron_it_is_a": "doublet"}}, "attachment": {"notes": ["At the neutral's structure, Ge(allyl)Me3⁻ isn't bound in these calculations, so no vertical affinity is given.", "No form of Ge(allyl)Me3⁻ was found that holds its electron and lies less than 1 eV above Ge(allyl)Me3, in ωB97X-D3(BJ) and without zero-point energy."]}, "breaking": {"a_threshold_is": "The least energy that an electron has to bring, for two parts at rest in their lowest forms. An ion can appear later than that, since no barrier or rate of breaking is calculated, and attachment happens only at the molecule's resonances, which aren't calculated either. A negative threshold means that the step gives out energy. To break a bond into neutrals or an ion pair, an electron usually has to excite the molecule first, which can take several eV more than the energy given. Only the breaks that are listed were calculated, and another, such as one within a ligand or the loss of H2 or HX, may need less.", "breaks": [{"parts": [{"species": "GeMe3", "name": "trimethylgermanium", "spins": {"GeMe3": "doublet", "GeMe3⁺": "singlet", "GeMe3⁻": "singlet"}, "in_ωB97M-V_eV": {"adiabatic ionisation energy": 6.23, "adiabatic electron affinity": 1.22}}, {"species": "allyl", "name": "allyl radical", "spins": {"allyl": "doublet", "allyl⁺": "singlet", "allyl⁻": "singlet"}, "in_ωB97M-V_eV": {"adiabatic ionisation energy": 8.01, "adiabatic electron affinity": 0.49}}], "thresholds": [{"bond dissociation energy at 0 K": "Ge(allyl)Me3 → GeMe3 + allyl", "eV": {"ωB97M-V": 2.78, "PBE0-D3(BJ)": 2.66, "r²SCAN-D4": 2.47, "B2GP-PLYP-D3(BJ)": 2.82, "CCSD(T)": 2.88}, "agreement": "They agree on its sign, and span 0.41 eV (15% of ωB97M-V's).", "of_which_eV": {"zero-point": -0.15, "spin–orbit": 0.0}}, {"dissociative ionisation": "e⁻ + Ge(allyl)Me3 → GeMe3⁺ + allyl + 2 e⁻", "eV": {"ωB97M-V": 9.02, "PBE0-D3(BJ)": 8.93, "r²SCAN-D4": 8.83, "B2GP-PLYP-D3(BJ)": 9.07, "CCSD(T)": 9.21}, "agreement": "They agree on its sign, and span 0.38 eV (4% of ωB97M-V's).", "of_which_eV": {"zero-point": -0.15, "spin–orbit": 0.0}, "dissociation_energy_of_Ge(allyl)Me3⁺_into_these_in_ωB97M-V_eV": 1.07}, {"dissociative ionisation": "e⁻ + Ge(allyl)Me3 → GeMe3 + allyl⁺ + 2 e⁻", "eV": {"ωB97M-V": 10.79, "PBE0-D3(BJ)": 10.85, "r²SCAN-D4": 10.77, "B2GP-PLYP-D3(BJ)": 10.79, "CCSD(T)": 10.97}, "agreement": "They agree on its sign, and span 0.20 eV (2% of ωB97M-V's).", "of_which_eV": {"zero-point": -0.08, "spin–orbit": 0.0}, "dissociation_energy_of_Ge(allyl)Me3⁺_into_these_in_ωB97M-V_eV": 2.85}, {"dissociative attachment": "e⁻ + Ge(allyl)Me3 → GeMe3⁻ + allyl", "eV": {"ωB97M-V": 1.56, "PBE0-D3(BJ)": 1.56, "r²SCAN-D4": 1.34, "B2GP-PLYP-D3(BJ)": 1.66, "CCSD(T)": 1.62}, "agreement": "They agree on its sign, and span 0.32 eV (21% of ωB97M-V's).", "of_which_eV": {"zero-point": -0.22, "spin–orbit": 0.0}}, {"dissociative attachment": "e⁻ + Ge(allyl)Me3 → GeMe3 + allyl⁻", "eV": {"ωB97M-V": 2.3, "PBE0-D3(BJ)": 2.26, "r²SCAN-D4": 2.13, "B2GP-PLYP-D3(BJ)": 2.36, "CCSD(T)": 2.41}, "agreement": "They agree on its sign, and span 0.28 eV (12% of ωB97M-V's).", "of_which_eV": {"zero-point": -0.22, "spin–orbit": 0.0}}, {"ion pair": "e⁻ + Ge(allyl)Me3 → GeMe3⁺ + allyl⁻ + e⁻", "eV": {"ωB97M-V": 8.53, "PBE0-D3(BJ)": 8.52, "r²SCAN-D4": 8.49, "B2GP-PLYP-D3(BJ)": 8.61, "CCSD(T)": 8.73}, "agreement": "They agree on its sign, and span 0.24 eV (3% of ωB97M-V's).", "of_which_eV": {"zero-point": -0.23, "spin–orbit": 0.0}}]}, {"parts": [{"species": "Ge(allyl)Me2", "name": "(allyl)dimethylgermanium", "spins": {"Ge(allyl)Me2": "doublet", "Ge(allyl)Me2⁺": "singlet", "Ge(allyl)Me2⁻": "singlet"}, "in_ωB97M-V_eV": {"adiabatic ionisation energy, to Ge(allyl)Me2⁺ (rearranged)": 6.01, "adiabatic electron affinity": 1.43}, "notes": ["Ge(allyl)Me2⁺ has 1 new Ge–C contact at a bonding distance (2.23 Å)."]}, {"species": "CH3", "name": "methyl radical", "spins": {"CH3": "doublet", "CH3⁺": "singlet", "CH3⁻": "singlet"}, "in_ωB97M-V_eV": {"adiabatic ionisation energy": 9.74, "adiabatic electron affinity": 0.05}}], "thresholds": [{"bond dissociation energy at 0 K": "Ge(allyl)Me3 → Ge(allyl)Me2 + CH3", "eV": {"ωB97M-V": 3.42, "PBE0-D3(BJ)": 3.31, "r²SCAN-D4": 3.12, "B2GP-PLYP-D3(BJ)": 3.37, "CCSD(T)": 3.45}, "agreement": "They agree on its sign, and span 0.33 eV (10% of ωB97M-V's).", "of_which_eV": {"zero-point": -0.2, "spin–orbit": 0.0}}, {"dissociative ionisation": "e⁻ + Ge(allyl)Me3 → Ge(allyl)Me2⁺ (rearranged) + CH3 + 2 e⁻", "eV": {"ωB97M-V": 9.43, "PBE0-D3(BJ)": 9.33, "r²SCAN-D4": 9.23, "B2GP-PLYP-D3(BJ)": 9.4, "CCSD(T)": 9.53}, "agreement": "They agree on its sign, and span 0.30 eV (3% of ωB97M-V's).", "of_which_eV": {"zero-point": -0.15, "spin–orbit": 0.0}, "dissociation_energy_of_Ge(allyl)Me3⁺_into_these_in_ωB97M-V_eV": 1.48}, {"dissociative ionisation": "e⁻ + Ge(allyl)Me3 → Ge(allyl)Me2 + CH3⁺ + 2 e⁻", "eV": {"ωB97M-V": 13.15, "PBE0-D3(BJ)": 13.3, "r²SCAN-D4": 13.27, "B2GP-PLYP-D3(BJ)": 13.14, "CCSD(T)": 13.26}, "agreement": "They agree on its sign, and span 0.16 eV (1% of ωB97M-V's).", "of_which_eV": {"zero-point": -0.16, "spin–orbit": 0.0}, "dissociation_energy_of_Ge(allyl)Me3⁺_into_these_in_ωB97M-V_eV": 5.2}, {"dissociative attachment": "e⁻ + Ge(allyl)Me3 → Ge(allyl)Me2⁻ + CH3", "eV": {"ωB97M-V": 1.98, "PBE0-D3(BJ)": 1.97, "r²SCAN-D4": 1.73, "B2GP-PLYP-D3(BJ)": 1.99, "CCSD(T)": 1.99}, "agreement": "They agree on its sign, and span 0.26 eV (13% of ωB97M-V's).", "of_which_eV": {"zero-point": -0.27, "spin–orbit": 0.0}}, {"dissociative attachment": "e⁻ + Ge(allyl)Me3 → Ge(allyl)Me2 + CH3⁻", "eV": {"ωB97M-V": 3.36, "PBE0-D3(BJ)": 3.38, "r²SCAN-D4": 3.25, "B2GP-PLYP-D3(BJ)": 3.42, "CCSD(T)": 3.4}, "agreement": "They agree on its sign, and span 0.17 eV (5% of ωB97M-V's).", "of_which_eV": {"zero-point": -0.23, "spin–orbit": 0.0}}, {"ion pair": "e⁻ + Ge(allyl)Me3 → Ge(allyl)Me2⁺ (rearranged) + CH3⁻ + e⁻", "eV": {"ωB97M-V": 9.37, "PBE0-D3(BJ)": 9.41, "r²SCAN-D4": 9.36, "B2GP-PLYP-D3(BJ)": 9.45, "CCSD(T)": 9.48}, "agreement": "They agree on its sign, and span 0.12 eV (1% of ωB97M-V's).", "of_which_eV": {"zero-point": -0.18, "spin–orbit": 0.0}}]}], "notes": ["In ωB97M-V the lowest dissociative ionisation here is e⁻ + Ge(allyl)Me3 → GeMe3⁺ + allyl + 2 e⁻, at 9.02 eV. It's the lowest in the other methods too.", "In ωB97M-V the lowest dissociative attachment here is e⁻ + Ge(allyl)Me3 → GeMe3⁻ + allyl, at 1.56 eV. It's the lowest in the other methods too."]}, "structures": [{"species": "Ge(allyl)Me3", "spin": "singlet", "in_ωB97X-D3(BJ)": {"parts": [{"part": "Ge", "count": 1, "Hirshfeld_charge_e": 0.4}, {"part": "allyl", "count": 1, "distances_Å": {"Ge–C": [1.97, 2.862, 3.754]}, "Hirshfeld_charge_e": -0.11}, {"part": "Me", "count": 3, "distances_Å": {"Ge–C": 1.953}, "Hirshfeld_charge_e": -0.1}], "angles_degrees": {"C–Ge–C": [110], "C–Ge–allyl": [90, 99, 135]}, "zero_point_energy_eV": 4.93, "atoms_Å": "Ge 0.000 0.000 0.000; C -0.291 -1.917 -0.347; C -0.535 -2.652 0.934; C -1.730 -3.020 1.408; H -1.151 -2.013 -1.030; H 0.598 -2.311 -0.867; H 0.353 -2.858 1.547; H -2.649 -2.838 0.840; H -1.831 -3.520 2.376; C 1.425 0.202 1.320; H 1.629 1.267 1.509; H 1.138 -0.267 2.274; H 2.356 -0.269 0.968; C -1.661 0.752 0.691; H -1.522 1.803 0.988; H -1.997 0.181 1.570; H -2.454 0.711 -0.072; C 0.506 0.882 -1.668; H 0.656 1.961 -1.507; H -0.279 0.755 -2.429; H 1.442 0.460 -2.064"}}, {"species": "Ge(allyl)Me3⁺", "spin": "doublet", "⟨S²⟩_in_ωB97M-V": 0.77, "starts_relaxed": {"by the learned potential": 24, "by DFT": 2}, "in_ωB97X-D3(BJ)": {"parts": [{"part": "Ge", "count": 1, "Hirshfeld_charge_e": 0.5, "Hirshfeld_spin": 0.11}, {"part": "allyl", "count": 1, "distances_Å": {"Ge–C": [2.24, 2.815, 3.581]}, "Hirshfeld_charge_e": 0.46, "Hirshfeld_spin": 0.83}, {"part": "Me", "count": 3, "distances_Å": {"Ge–C": 1.927}, "Hirshfeld_charge_e": 0.01, "Hirshfeld_spin": 0.01}], "angles_degrees": {"C–Ge–C": [116, 117], "C–Ge–allyl": [86, 96, 122]}, "zero_point_energy_eV": 4.911, "atoms_Å": "Ge 0.000 0.000 0.000; C -0.235 -2.149 -0.587; C -0.440 -2.693 0.691; C -1.700 -2.893 1.250; H -1.089 -2.046 -1.268; H 0.751 -2.257 -1.054; H 0.441 -2.961 1.287; H -2.609 -2.623 0.702; H -1.813 -3.345 2.240; C 1.425 -0.010 1.297; H 1.755 1.030 1.449; H 1.090 -0.409 2.264; H 2.288 -0.588 0.937; C -1.746 0.508 0.639; H -1.763 1.605 0.737; H -1.961 0.073 1.624; H -2.533 0.223 -0.074; C 0.465 0.647 -1.757; H 0.590 1.740 -1.684; H -0.331 0.439 -2.486; H 1.411 0.213 -2.107"}}], "run_times": ["ωB97X-D3(BJ) relaxations of a neutral species, with its vibrations, and its single points in four functionals and with spin–orbit coupling, and its ions at that structure, its Hartree–Fock orbitals and its dipole in small fields, in PySCF, 2 runs (17 to 21 atoms): 786 to 1,100 s each on 8 vCPUs (AMD EPYC).", "CCSD(T) in a quadruple-zeta basis, in PySCF, 3 runs (21 atoms): 787 to 7,082 s each on 32 vCPUs (AMD EPYC).", "search over the ions' shapes, conformers and spins, with the learned potential OrbMol-v2, 5 runs (4 to 21 atoms): 24 to 95 s each on 4 vCPUs (AMD EPYC, Intel Xeon).", "ωB97X-D3(BJ) relaxations of a cation, with its vibrations, and its single points in four functionals and with spin–orbit coupling, in PySCF, 2 runs (17 to 21 atoms): 596 to 934 s each on 8 vCPUs (AMD EPYC, Intel Xeon).", "ωB97X-D3(BJ) relaxations of an anion, in PySCF (21 atoms): 615 s on 8 vCPUs (AMD EPYC).", "ωB97X-D3(BJ) relaxations of a neutral species, with its vibrations, and its single points in four functionals and with spin–orbit coupling, and its ions at that structure, its Hartree–Fock orbitals and its dipole in small fields, in PySCF, 3 runs (4 to 13 atoms): 35 to 501 s each on 4 vCPUs (AMD EPYC).", "CCSD(T) in a quadruple-zeta basis, in PySCF, 12 runs (13 to 17 atoms): 97 to 3,455 s each on 16 vCPUs (AMD EPYC, Intel Xeon).", "ωB97X-D3(BJ) relaxations of a cation, with its vibrations, and its single points in four functionals and with spin–orbit coupling, in PySCF, 3 runs (4 to 13 atoms): 17 to 263 s each on 4 vCPUs (AMD EPYC).", "ωB97X-D3(BJ) relaxations of an anion, with its vibrations, and its single points in four functionals and with spin–orbit coupling, in PySCF, 3 runs (4 to 13 atoms): 29 to 331 s each on 4 vCPUs (AMD EPYC).", "CCSD(T) in a quadruple-zeta basis, in PySCF, 6 runs (4 to 8 atoms): 9 to 119 s each on 4 vCPUs (AMD EPYC).", "search over shapes, conformers and spins, with the learned potential OrbMol-v2 (17 atoms): 54 s on 4 vCPUs (AMD EPYC).", "ωB97X-D3(BJ) relaxations of an anion, with its vibrations, and its single points in four functionals and with spin–orbit coupling, in PySCF (17 atoms): 545 s on 8 vCPUs (AMD EPYC)."]}